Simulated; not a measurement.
{"material": "amorphous Zn₅₅Si₂₆Sn₁₉ oxide", "family": "amorphous oxide semiconductors", "design": {"base": "Zn", "second": "Sn", "second_percent": 19, "third": "Si", "third_percent": 26, "fourth": null, "fourth_percent": 0}, "nominal_atomic_percent": {"O": 59.18, "Si": 10.61, "Sn": 7.76, "Zn": 22.45}, "method": "One cell of this glass, which learned potentials quenched from the melt and DFT then relaxed. One cell's values scatter about the glass's. Springs kept the hot anions from pairing. So fast a quench leaves more disorder than a real glass has, and the composition may really crystallise or unmix. VASP then calculated the cells in r²SCAN+rVV10 at one k-point, without spin. A cell counts as relaxed if no force is over 0.15 eV/Å. A learned potential proposes how the ions follow a strain or a field, and directions in which it slides are pinned. That can leave one cell's modulus a fifth too high. The moduli are Voigt's averages, an upper bound. Neighbours are counted within 1.32 times the cation's usual distance to its three nearest anions, and their means are over the cations. The mean bond length averages each kind of bond's median. The formation energy is from the elements' crystals and molecules, whose runs had their own cutoff and k-meshes, with no correction. The electrons' responses are plain r²SCAN's. ε∞ is from our DFT code, by perturbation theory on a 3×3×3 mesh, with the cells as VASP had relaxed them. The ions' part of κ is VASP's, with Born charges from a finite field at one k-point. The spectrum is VASP's, of independent electrons on a 3×3×3 mesh, with the empty bands raised by HSE06's shift. Tauc's line is fitted where α is 30,000 to 200,000 per cm, and no gap is given where it ends well below the cells' lowest transitions. The index is at 633 nm, from our DFT code's ε∞, with that spectrum's dispersion.", "check_against_measurements": {"summary": "Against measurements on dense films and bulk glasses of oxides and oxynitrides, this method's mean error, and its root-mean-square error in a change, were: density 1% low and 5% (45 cases); Young's modulus 18% low and 21% (29 cases); index 1% high and 3% (34 cases); dielectric constant κ 3% low and 37% (76 cases); Tauc gap 13% low and 23% (31 cases, and 1 with no value). Over amorphous materials of all sorts, they were 1% high and 2% for 50 bond lengths, and 1% high and 13% for 53 coordination numbers. No formation energy or thermal conductivity was compared. Those cases had ε∞ from VASP's finite field at one k-point, so the index and κ with our DFT code's ε∞ haven't been compared with measurements.", "properties": {"density": {"bar": "met", "least_change_taken_as_resolved": "12%"}, "Young's modulus": {"bar": "missed, with an error in a change of 21% (23% among films), against a bar of 11% and 64% for predicting no change", "least_change_taken_as_resolved": "26%"}, "refractive index": {"bar": "missed, with an error in a change of 4.1% among films, against a bar of 3.5% and 19% for predicting no change", "least_change_taken_as_resolved": "7%"}, "dielectric constant κ": {"bar": "missed, with an error in a change of 37% (45% among films), against a bar of 15% and 90% for predicting no change", "least_change_taken_as_resolved": "57%"}, "mean bond length": {"bar": "missed, with an error in a change of 2.7% among films, against a bar of 2% and 22% for predicting no change", "least_change_taken_as_resolved": "4%"}, "mean coordination number": {"bar": "missed, with an error in a change of 13% (15% among films), against a bar of 10% and 69% for predicting no change", "least_change_taken_as_resolved": "17%"}}}, "atoms_in_the_cell": {"O": 61, "Si": 11, "Sn": 8, "Zn": 23}, "density_g_per_cm3": 4.836, "youngs_modulus_gpa": 69.606, "mean_coordination": 4.524, "mean_bond_length_angstrom": 1.928, "formation_energy_ev_per_atom": -2.036, "static_dielectric_constant": 11.146, "refractive_index": 1.896, "bulk_modulus_gpa": 59.079, "shear_modulus_gpa": 26.697, "electronic_dielectric_constant": 3.472, "hse06_gap_between_levels_at_gamma_ev": 2.9, "failures": [], "structure_from_the_learned_potential": {"cubic_cell_side_angstrom": 10.89, "positions_angstrom": {"O": [[5.794, 9.845, 0.173], [7.821, 0.381, 6.141], [4.624, 2.818, 2.086], [10.51, 10.887, 2.378], [0.56, 8.631, 0.728], [7.057, 3.812, 1.457], [3.819, 1.103, 9.142], [2.048, 7.037, 6.889], [9.115, 9.984, 8.095], [6.738, 1.226, 1.981], [3.201, 8.314, 1.431], [9.898, 9.16, 5.647], [4.313, 7.386, 9.536], [1.072, 3.476, 4.348], [1.409, 2.476, 1.493], [0.747, 5.363, 10.844], [5.759, 2.278, 10.627], [6.752, 2.784, 4.876], [10.814, 5.033, 2.504], [9.612, 3.616, 0.005], [1.578, 9.117, 3.235], [6.717, 5.278, 5.674], [2.339, 10.67, 1.075], [8.929, 3.62, 5.781], [2.417, 10.184, 6.253], [7.408, 7.794, 9.139], [5.285, 5.972, 3.297], [4.539, 9.387, 7.425], [5.204, 4.853, 9.463], [2.556, 3.15, 10.025], [1.165, 6.201, 4.571], [3.536, 7.686, 4.75], [9.612, 6.254, 9.744], [0.543, 1.014, 9.662], [0.501, 8.998, 8.02], [8.744, 1.777, 8.221], [8.078, 4.877, 3.573], [9.296, 7.405, 7.413], [9.435, 2.363, 2.92], [2.562, 9.469, 9.504], [4.192, 2.828, 4.773], [2.501, 4.947, 2.685], [7.581, 10.141, 3.497], [9.841, 7.936, 3.313], [5.348, 3.173, 7.244], [5.1, 6.646, 7.096], [4.781, 10.433, 3.628], [10.695, 4.019, 8.623], [5.227, 0.863, 6.038], [2.155, 2.173, 7.012], [3.531, 5.538, 0.461], [2.244, 0.892, 3.967], [8.368, 8.673, 0.907], [6.856, 10.725, 8.665], [7.878, 5.241, 8.174], [6.632, 8.356, 5.233], [8.593, 0.342, 0.004], [10.633, 0.905, 4.921], [5.705, 6.695, 0.668], [3.423, 5.224, 5.402], [8.674, 5.952, 1.265]], "Si": [[1.087, 4.911, 3.586], [4.749, 6.075, 10.393], [2.499, 6.572, 5.427], [8.121, 0.369, 7.752], [1.859, 9.241, 1.644], [7.66, 4.206, 4.951], [6.07, 2.532, 1.294], [9.998, 8.862, 7.211], [8.508, 6.653, 8.61], [5.412, 2.485, 5.803], [10.38, 4.816, 10.016]], "Sn": [[9.081, 4.092, 1.974], [6.289, 10.357, 5.032], [5.366, 6.734, 5.183], [0.549, 1.637, 3.12], [9.863, 7.523, 1.419], [2.609, 8.724, 7.69], [2.106, 4.197, 0.77], [7.701, 9.575, 10.227]], "Zn": [[2.543, 3.498, 5.743], [4.443, 3.045, 9.278], [8.993, 3.678, 7.693], [6.08, 10.267, 2.071], [0.713, 9.955, 9.807], [6.807, 5.778, 1.888], [3.968, 6.733, 2.047], [8.413, 8.435, 4.394], [5.447, 0.542, 9.905], [3.803, 0.396, 7.39], [9.656, 1.701, 10.084], [4.277, 4.273, 3.44], [1.334, 0.849, 5.905], [5.967, 5.006, 7.664], [4.01, 8.948, 10.671], [10.73, 9.676, 3.921], [2.296, 1.202, 10.693], [8.674, 0.506, 2.023], [5.647, 8.073, 8.215], [8.979, 1.778, 5.062], [3.902, 1.399, 3.225], [3.003, 9.732, 4.388], [1.231, 2.604, 8.611]]}}, "structure_relaxed_by_dft": {"cubic_cell_side_angstrom": 10.868, "positions_angstrom": {"O": [[5.785, 9.819, 0.172], [7.791, 0.37, 6.127], [4.565, 2.819, 2.009], [10.499, 0.006, 2.33], [0.584, 8.628, 0.712], [7.023, 3.823, 1.457], [3.803, 1.108, 9.128], [2.06, 6.993, 6.932], [9.092, 9.952, 8.092], [6.688, 1.239, 1.997], [3.198, 8.313, 1.445], [9.873, 9.147, 5.64], [4.27, 7.379, 9.502], [1.049, 3.462, 4.329], [1.415, 2.48, 1.493], [0.775, 5.37, 10.834], [5.791, 2.279, 10.566], [6.756, 2.762, 4.87], [10.78, 5.052, 2.496], [9.619, 3.618, 10.868], [1.557, 9.087, 3.245], [6.699, 5.247, 5.672], [2.379, 10.684, 1.125], [8.936, 3.601, 5.758], [2.389, 10.13, 6.25], [7.398, 7.778, 9.13], [5.27, 5.963, 3.293], [4.545, 9.374, 7.384], [5.206, 4.85, 9.46], [2.558, 3.159, 10.003], [1.145, 6.17, 4.61], [3.517, 7.655, 4.765], [9.629, 6.262, 9.72], [0.541, 1.004, 9.657], [0.501, 8.959, 8.027], [8.73, 1.771, 8.203], [8.064, 4.878, 3.564], [9.268, 7.384, 7.391], [9.407, 2.367, 2.901], [2.565, 9.503, 9.495], [4.197, 2.808, 4.714], [2.492, 4.958, 2.7], [7.561, 10.127, 3.491], [9.829, 7.91, 3.306], [5.311, 3.17, 7.216], [5.1, 6.633, 7.101], [4.757, 10.394, 3.614], [10.704, 4.021, 8.592], [5.203, 0.858, 6.024], [2.167, 2.135, 6.991], [3.558, 5.527, 0.496], [2.229, 0.894, 3.963], [8.399, 8.674, 0.906], [6.832, 10.694, 8.65], [7.871, 5.218, 8.181], [6.607, 8.32, 5.204], [8.552, 0.363, 0.008], [10.596, 0.878, 4.894], [5.705, 6.74, 0.652], [3.424, 5.194, 5.413], [8.645, 5.955, 1.24]], "Si": [[1.067, 4.91, 3.588], [4.744, 6.084, 10.376], [2.487, 6.536, 5.456], [8.097, 0.361, 7.737], [1.86, 9.25, 1.66], [7.658, 4.192, 4.941], [6.045, 2.538, 1.266], [9.981, 8.839, 7.202], [8.497, 6.638, 8.602], [5.396, 2.472, 5.775], [10.394, 4.819, 9.988]], "Sn": [[9.049, 4.098, 1.96], [6.256, 10.318, 5.028], [5.348, 6.701, 5.188], [0.538, 1.639, 3.099], [9.873, 7.494, 1.414], [2.615, 8.698, 7.705], [2.13, 4.191, 0.78], [7.689, 9.557, 10.216]], "Zn": [[2.541, 3.449, 5.697], [4.435, 3.047, 9.252], [8.991, 3.667, 7.673], [6.061, 10.241, 2.066], [0.691, 9.922, 9.813], [6.786, 5.798, 1.875], [3.948, 6.743, 2.075], [8.394, 8.406, 4.378], [5.436, 0.538, 9.874], [3.758, 0.416, 7.365], [9.641, 1.708, 10.078], [4.275, 4.251, 3.398], [1.319, 0.818, 5.878], [5.964, 4.991, 7.664], [3.999, 8.945, 10.657], [10.682, 9.683, 3.913], [2.314, 1.187, 10.66], [8.644, 0.504, 2.015], [5.652, 8.073, 8.207], [8.938, 1.744, 5.034], [3.864, 1.37, 3.151], [2.992, 9.699, 4.389], [1.247, 2.592, 8.591]]}}, "run_times": ["r²SCAN response to a field in our DFT code, 4 runs (100 to 103 atoms): 28 to 36 s each on one H100."]}